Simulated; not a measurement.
{"formula": "TiNb14V", "space_group": "P4/mmm", "property": "relaxed structure and formation energy", "method": {"name": "r²SCAN", "program": "dft", "known_error": "On magnetic metals in our tests, it missed measured formation enthalpies by 0.08 eV per atom and volumes by 2% on average. Its competing phases and elements may have used any of our builds. Put on one zero, their energies agreed within 0.13 meV per atom in nine of ten, but about one magnetic run in fifty ended in another state."}, "notes": ["A learned potential took the relaxation's first steps, and DFT finished it. No distortion of lower symmetry was looked for, except any that an order of spins or orbitals brings, so the crystal may be unstable against one.", "The hull is built from a list of measured and predicted phases of these elements, in the same method. Most of those were relaxed by a learned potential and then loosely by DFT, which in a few left the potential's cell as it was.", "In our tests the cohesive energies of 22 transition metals missed by 0.4 eV per atom on average, and a compound carries its elements' errors in proportion.", "The states at the Fermi level are averaged over about 0.1 eV.", "A label such as Nb1 counts that element's sites, in the structure's order.", "The formation energy is relative to ω-Ti (lower in r²SCAN than its usual form), bcc Nb and bcc V.", "Our list of phases has no other structure of this formula, so none was compared.", "r²SCAN can give a metal moments that are too large, or that the real one lacks, and can choose the wrong order."], "values": {"formation_energy_eV_per_atom": 0.016, "energy_above_hull_meV_per_atom": 22, "cohesive_energy_eV_per_atom": 6.2, "band_gap_eV": 0.0, "states_at_fermi_level_per_eV_per_atom": 1.28, "unenhanced_sommerfeld_coefficient_mJ_per_K2_per_mol_of_atoms": 3.03, "density_g_per_cm3": 8.18, "volume_Å3_per_atom": 17.76, "magnetic_order": "antiferromagnetic", "kind_of_order_is_decided_in_this_method": true, "net_moment_μB_per_formula_unit": 0.0, "dimensions_of_bonding": 3, "is_polar": false, "nearest_neighbours_Å": {"Nb–Nb": 2.83, "Nb–V": 2.83, "Ti–Nb": 2.86}, "neighbours": {"Ti": "14 Nb (8 at 2.86, 2 at 3.28 and 4 at 3.29 Å)", "Nb1": "12 Nb (8 at 2.86 and 4 at 3.29 Å) and 2 Ti at 3.28 Å", "Nb2": "12 Nb (8 at 2.83 and 4 at 3.29 Å) and 2 V at 3.28 Å", "Nb3": "14 Nb (8 at 2.85, 2 at 3.28 and 4 at 3.29 Å)", "Nb4": "10 Nb (8 at 2.85 and 2 at 3.28 Å), 2 Ti at 3.29 Å and 2 V at 3.29 Å", "Nb5": "1 V at 2.83 Å, 12 Nb (6 at 2.83 to 2.86 and 6 at 3.27 to 3.32 Å) and 1 Ti at 2.86 Å", "V": "14 Nb (8 at 2.83, 2 at 3.28 and 4 at 3.29 Å)"}, "lowest_mixture_of_other_formulas": [{"formula": "Nb", "share_of_atoms": 0.844}, {"formula": "NbV2", "space_group": "P6_3/mmc", "share_of_atoms": 0.094, "formation_energy_eV_per_atom": -0.063, "structure_is_by_analogy": true}, {"formula": "Ti", "share_of_atoms": 0.062}], "energy_above_that_mixture_meV_per_atom": 22}, "structure": {"cell": {"a": 6.585, "c": 6.555}, "sites": [["Ti", "1a", 0, 0, 0], ["Nb", "1b", 0, 0, 0.5], ["Nb", "1d", 0.5, 0.5, 0.5], ["Nb", "2e", 0, 0.5, 0.5], ["Nb", "2f", 0, 0.5, 0], ["Nb", "8r", 0.252, 0.252, 0.2495], ["V", "1c", 0.5, 0.5, 0]], "relaxed_in": "r²SCAN", "before_relaxation": {"source": "a calculated one from the Alexandria database", "space_group": "P4/mmm", "cell": {"a": 6.605, "c": 6.574}, "sites": [["Ti", "1a", 0, 0, 0], ["Nb", "1b", 0, 0, 0.5], ["Nb", "1d", 0.5, 0.5, 0.5], ["Nb", "2e", 0, 0.5, 0.5], ["Nb", "2f", 0, 0.5, 0], ["Nb", "8r", 0.2531, 0.2531, 0.2475], ["V", "1c", 0.5, 0.5, 0]]}}, "run_times": {"relaxation_and_ground_state": ["The learned potential PET-OMat, first guess at the structure, which DFT may not use (16 atoms): 9 s on 4 vCPUs (AMD EPYC).", "r²SCAN single point, 5 runs (16 atoms): from 8 s (108 k-points, light settings) to 22 s (128 k-points, spin-polarised, light settings) on 4 vCPUs, summing to 90 s.", "r²SCAN single point, 9 runs (spin-polarised): from 22 s (32 atoms, 64 k-points, light settings) to 2.2 min (32 atoms, 7×7×7 k-mesh) on 16 vCPUs, summing to 8.1 min.", "r²SCAN relaxation, 3 runs (spin-polarised, 4 steps): from 21 s (16 atoms, 128 k-points) to 84 s (32 atoms, 7×7×7 k-mesh) on 16 vCPUs, summing to 2.7 min.", "r²SCAN single point with band energies (32 atoms, 7×7×7 k-mesh, bands at 59 k-points, spin-polarised): 1.7 min on 16 vCPUs (AMD EPYC).", "Together these used 3.4 vCPU-hours."]}}